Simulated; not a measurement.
{"formula": "VO(SeO3)·H2O", "space_group": "P-1", "property": "relaxed structure and formation energy", "method": {"name": "r²SCAN+U+rVV10 (U = 1 eV on V)", "program": "dft", "known_error": "On oxides and halides with a U in our tests, it missed measured formation enthalpies by 0.03 eV per atom and volumes by 2% on average. Its competing phases and elements may have used one too. Put on one zero, their energies agreed within 0.13 meV per atom in nine of ten, but about one magnetic run in fifty ended in another state."}, "notes": ["DFT took every step of the relaxation. No distortion of lower symmetry was looked for, except any that an order of spins or orbitals brings, so the crystal may be unstable against one.", "The hull is built from a list of measured and predicted phases of these elements, in the same method. Most of those were relaxed by a learned potential and then loosely by DFT, which in a few left the potential's cell as it was.", "The energies of the metals with a U, and of O₂, F₂ and Cl₂, each have a shift that is fitted to measured formation enthalpies.", "The formation energy leaves out zero-point energy, which matters with so much hydrogen.", "A label such as H1 counts that element's sites, in the structure's order.", "The formation energy is relative to V's fitted energy, H₂ molecules, trigonal Se and O₂'s fitted energy.", "Our list of phases has no other structure of this formula, so none was compared.", "Its gap is called direct or indirect in the zone of the magnetic cell, which is twice as large as the crystal's primitive cell and folds its bands.", "In our tests on six oxides and oxyhalides of Ti or V with one d electron, the gap in r²SCAN with a U was 0.1 to 0.7 eV too narrow in three, but about 0.8 too wide in the three whose measured gaps are only 0.1 to 0.2 eV.", "r²SCAN+U+rVV10 can choose the wrong magnetic order, or give one to a crystal that really has none.", "A U can give moments to a compound with one d electron that really has none, as it does the metal SrVO₃, and VO₂, whose ions really pair."], "caution": "Some of these results are doubtful; see the notes after them.", "values": {"formation_energy_eV_per_atom": -1.461, "energy_above_hull_meV_per_atom": 8, "band_gap_eV": 2.19, "gap_is_direct": false, "least_direct_gap_eV": 2.23, "density_g_per_cm3": 3.66, "volume_Å3_per_atom": 10.69, "magnetic_order": "antiferromagnetic", "kind_of_order_is_decided_in_this_method": false, "net_moment_μB_per_formula_unit": 0.0, "dimensions_of_bonding": 2, "is_polar": false, "nearest_neighbours_Å": {"H–O": 0.97, "V–O": 1.6, "Se–O": 1.67}, "neighbours": {"V": "6 O (1 at 1.60 and 5 at 1.98 to 2.21 Å) [VO₆ octahedron, uneven bonds, angles 79 to 104°]", "H1": "1 O at 0.97 Å, facing 1 O at 2.23 Å (O–H···O 154°)", "H2": "1 O at 0.98 Å, facing 1 O at 1.82 Å (O–H···O 174°)", "Se": "3 O (1 at 1.67, 1 at 1.72 and 1 at 1.77 Å) [SeO₃ trigonal pyramid]", "O1": "1 V at 1.60 Å", "O2": "1 Se at 1.77 Å and 2 V at 2.02 and 2.06 Å", "O3 and O5": "1 Se at 1.67 to 1.72 Å and 1 V at 1.98 to 2.02 Å (Se–O–V 114 to 136°)", "O4": "2 H at 0.97 and 0.98 Å (107° apart) and 1 V at 2.21 Å"}, "shortest_distances_of_other_pairs_Å": {"V–V": 3.16}, "lowest_mixture_of_other_formulas": [{"formula": "(VO)2(SeO3)2·5H2O", "space_group": "C2/c", "share_of_atoms": 0.6, "formation_energy_eV_per_atom": -1.344, "structure_is_from": "the Materials Project"}, {"formula": "V(SeO3)2", "space_group": "P2_1/c", "share_of_atoms": 0.3, "formation_energy_eV_per_atom": -1.385, "structure_is_by_analogy": true}, {"formula": "VO2", "space_group": "P2_1/c", "share_of_atoms": 0.1, "formation_energy_eV_per_atom": -2.473, "structure_is_from": "our own calculations"}], "energy_above_that_mixture_meV_per_atom": 8}, "measured": ["Measured on VOSeO3(H2O) (triclinic): density 3.506 g/cm³.", "Measured on VOSeO3(H2O) (phase not stated): density 3.506 g/cm³ (298 K)."], "structure": {"cell": {"a": 5.815, "b": 6.062, "c": 6.291, "alpha": 93.61, "beta": 101.22, "gamma": 116.16}, "sites": [["V", "2i", 0.2272, 0.2091, 0.1891], ["H", "2i", 0.3122, 0.7974, 0.0496], ["H", "2i", 0.4777, 0.8893, 0.2938], ["Se", "2i", 0.1524, 0.3082, 0.6596], ["O", "2i", 0.1105, 0.4016, 0.2102], ["O", "2i", 0.1271, 0.1111, 0.8584], ["O", "2i", 0.3071, 0.192, 0.5129], ["O", "2i", 0.3611, 0.9201, 0.1787], ["O", "2i", 0.3977, 0.5776, 0.8066]], "relaxed_in": "r²SCAN+U+rVV10 (U = 1 eV on V)", "before_relaxation": {"source": "a calculated one from the Materials Project", "space_group": "P-1", "cell": {"a": 6.143, "b": 6.288, "c": 6.445, "alpha": 92.11, "beta": 101.26, "gamma": 117.88}, "sites": [["V", "2i", 0.2223, 0.2082, 0.1892], ["H", "2i", 0.2951, 0.7895, 0.0776], ["H", "2i", 0.4903, 0.9232, 0.2977], ["Se", "2i", 0.162, 0.3082, 0.6579], ["O", "2i", 0.1119, 0.4, 0.2068], ["O", "2i", 0.1249, 0.113, 0.8611], ["O", "2i", 0.2947, 0.1828, 0.5102], ["O", "2i", 0.3596, 0.9302, 0.1868], ["O", "2i", 0.4077, 0.5728, 0.7981]]}}, "notes_on_the_results": {"notes": ["The lowest orders that were compared lie within 1 meV per magnetic atom of each other, so in this method the crystal would order only below about 10 K, if at all, unless other pairs of spins couple more strongly.", "Through its 6 O, V shares an edge with 1 V, and corners with 4 Se. Through its 3 O, Se shares corners with 4 V.", "The strongest bonds, judged by their lengths, form layers, and the shortest contact between those is H–O at 1.82 Å. Between atoms other than H it is O–O at 2.80 Å.", "Started from a learned potential's guess instead, DFT relaxes the crystal into another form, which isn't clearly lower.", "The magnetic order is undecided, since the lowest states are too close to rank with confidence.", "The gap depends on the order: in r²SCAN+U+rVV10 and on the same k-points, another state, with a net moment of 1.0 μB per formula unit, has a gap that is 0.19 eV narrower.", "Occupations of the d shells' natural orbitals, out of 1 for each spin, with U = 1 eV on V: V, majority 0.98, 0.38, 0.30, 0.29, 0.23 and minority 0.33, 0.23, 0.22 × 2, 0.07.", "The electrons with a U may settle in several states, and this is the lowest that a search found in this cell."]}, "run_times": {"relaxation_and_ground_state": ["The learned potential PET-OMat, first guess at the structure, which DFT may not use (18 atoms): 13 s on 4 vCPUs (AMD EPYC).", "r²SCAN+U+rVV10 single point, 51 runs: from 7 s (18 atoms, 60 k-points, light settings) to 29 s (36 atoms, 32 k-points, spin-polarised, light settings) on 16 vCPUs, summing to 10 min.", "r²SCAN+U+rVV10 single point (18 atoms, 48 k-points, light settings): 12 s on 4 vCPUs (AMD EPYC).", "r²SCAN+U+rVV10 search for the lowest filling of the orbitals, 3 runs (18 atoms, 18 k-points, spin-polarised, light settings): 19 to 24 s each on 4 vCPUs (AMD EPYC), summing to 63 s.", "r²SCAN+U+rVV10 search for the lowest filling of the orbitals (36 atoms, 8 k-points, spin-polarised, light settings): 14 s on 16 vCPUs (AMD EPYC).", "r²SCAN+U+rVV10 relaxation, 8 runs (spin-polarised): from 20 s (18 atoms, 36 k-points, 10 steps) to 88 s (36 atoms, 108 k-points, 5 steps) on 16 vCPUs (AMD EPYC), summing to 5.2 min.", "r²SCAN+U+rVV10 single point with band energies, 2 runs (36 atoms, 108 k-points, spin-polarised): 43 s (bands at 61 k-points) and 79 s (bands at 124 k-points) on 16 vCPUs (AMD EPYC).", "Together these used 4.8 vCPU-hours."]}}